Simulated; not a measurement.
{"formula": "Cs3AuHCl", "space_group": "P2_1/m", "property": "Mössbauer parameters", "of": {"nucleus": "197Au"}, "method": {"name": "r²SCAN+rVV10", "program": "dft", "known_error": "Those of linear gold(I) were 11 to 38% too small, and those of square-planar gold(III) up to 1.9 mm/s off, most of all where the measured one is near zero."}, "notes": ["Spin–orbit coupling is left out, which can move the gradients at and beside Au. In our tests it moved some heavy elements' by next to nothing, and Bi's in Bi₂Se₃ by over half.", "Where the asymmetry is near 1, the signs and Vzz's axis say little.", "The line was fitted to shifts from −1.47 to +2.45 mm/s, so one outside that range may be further off.", "The remaining notes are on the crystal's structure and ground state.", "In our tests on compounds of Rh, Ir, Pd, Pt or Au with oxygen or a halogen, the gap in r²SCAN+rVV10 was typically 30 to 50% narrower than HSE06's, which may itself be too wide."], "caution": "The crystal's structure or ground state is in some doubt; see the notes after the results.", "structure": {"cell": {"a": 8.334, "b": 4.699, "c": 12.398, "beta": 102.48}, "sites": [["Cs", "2e", -0.061, 0.25, 0.324], ["Cs", "2e", 0.2762, 0.25, 0.9841], ["Cs", "2e", 0.4517, 0.25, 0.3288], ["Au", "2e", 0.8518, 0.25, 0.8212], ["H", "2e", 0.625, 0.25, 0.1398], ["Cl", "2e", 0.2626, 0.25, 0.5516]], "relaxed_in": "r²SCAN+rVV10", "starting_structure": "a calculated one from the Alexandria database"}, "values": {"sites": {"Au": {"isomer_shift_mm_per_s": null, "quadrupole_splitting_mm_per_s": 0.08, "Vzz_1e21_V_per_m2": 0.65, "asymmetry": 0.89, "Vzz_axis": "at 51° to its shortest bond (to Cs)"}}}, "ground_state": {"method": "r²SCAN+rVV10", "program": "dft", "energy_above_hull_meV_per_atom": 67, "magnetic_order": "none"}, "notes_on_the_results": {"notes": ["The parameters are for atoms at rest. Velocities are for the γ ray of 77.3 keV. The splitting has the sign of eQVzz, for the ground level's tabulated quadrupole moment Q of +547 mb (Stone, IAEA, INDC(NDS)-0833, 2021).", "At Au the isomer shift comes out as +8.68 mm/s.", "By Löwdin's projections in the DFT code, Au's d orbitals hold 9.83 electrons, and dxy + dx²−y² − (dxz + dyz)/2 − dz² is 0.00, with z along the axis of Vzz. These counts move charge from anions to cations, so they compare only between sites with like neighbours, and to about 0.03 electron. A positive imbalance makes Vzz more positive, but uneven p orbitals, which aren't counted, often outweigh it.", "The isomer shift is against a source in Pt, from the density at the nucleus by a straight line that is fitted to the measured shifts of 12 sites. It misses those by nearly a fifth of their range, so the shift isn't given as a value.", "The remaining notes are on the crystal's structure and ground state.", "The crystal's relaxation moved far from the starting structure."]}, "run_times": {"this_property": ["r²SCAN+rVV10 single point with electric field gradients (12 atoms, 80 k-points): 45 s on 4 vCPUs (Intel Xeon).", "r²SCAN+rVV10 single point (12 atoms, 80 k-points): 17 s on 16 vCPUs (Intel Xeon).", "Together these used 7.5 vCPU-minutes."]}}